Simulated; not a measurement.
{"material": "ZrO2 with Se on 6.25% of the anion sites, stress-free", "series": ["Fluorite oxides with 4 Se on anion sites, in a cell of 32 formula units, stress-free: the host changes", "ZrO2 with n Se on anion sites, in a cell of 32 formula units, stress-free: the number n changes"], "method": "Plane-wave PAW DFT in our DFT code, with static nuclei, in a neutral periodic cell of 32 formula units, Zr32O60Se4. Structures were searched with the learned potential PET-MAD, which also proposed the steps, and relaxed on r²SCAN+rVV10's forces at the k-point (¼, ¼, ¼). Values in r²SCAN, PBEsol and LDA are each relaxed again in that functional, on its own lattice, and HSE06's are single points on the r²SCAN+rVV10 structures. Energies, gaps and charges are taken on four k-points that include Γ, after a search for lower electronic states, which also tries spin in the main method, and in the others if the gap is narrow. A gap is between the last filled and the first empty level there, a defect's included. The smooth cutoff is centred at 570 eV, or 510 eV in HSE06. The cell's edges are free and its angles held, but for the monoclinic phase's own. The polar phase's long axis is a, its polar and spacer layers alternate along b, and its polar axis is c. Space groups are those of the pure oxides. Each phase was tested for a plateau by relaxing its atoms further, towards 0.001 eV/Å, and then its cell if they moved, and any fall of over 0.5 meV per formula unit was kept. Coordinations are Hoppe's effective ones, with their weighted bond lengths. PET-MAD tried each compensating vacancy or guest anion on each site in turn, separately in each stress-free phase. The search for the tetragonal phase leans against forms in which Hf and Zr lose their eighth bond, and of two searches for a sevenfold phase, one that keeps it whole is preferred to one that half collapses. Two cells' levels are lined up by the mean electrostatic potential at their O atoms. There is no vibrational, surface or interface energy.", "known_errors": ["The checks against measurements give mean differences, for r²SCAN+rVV10 unless another method is named. Our marks were set beforehand. A value's is in brackets, and changes between compositions or stresses have to be within 50% of their size, with 80% going the right way.", "The polar phase's lattice constants, against measured ones of HfO2 with Ce, Y or Zr and of ZrO2: 0.6% off on 16 values (mark 1%). This met our marks.", "The HSE06 gap, against a film of Hf0.5Zr0.5O2: 6% too high on 1 value (mark 10%). This met our marks.", "The tetragonal phase's energy over the monoclinic's at 0 K, against the heats of that change in hot HfO2 and ZrO2: 28% too high on 2 values (mark 30%); the change is 98% off. This missed our marks.", "Whether the dopants with which one lab found a high remanent polarisation (Y, La, Sr, Ba, Nd, Sm and Er) favour polar over monoclinic HfO2, at 6.25%, more than those with a low one (Al, Ga, In, Mg, Co and Ni): 42 of 42 pairs go the right way. This met our marks. The order within either group wasn't tested.", "Which way HfO2's phases move with more Y, Sr, Ba, Mg or Ce, against experiment: 5 of 6 go the right way. This met our marks. The wrong one is Mg's.", "Other dopants weren't checked, nor the effects of vacancies or strain.", "VASP's r²SCAN+rVV10 differs by 6% on 23 energies (of 36 meV per formula unit on average).", "In undoped crystals, on 33 energies (of 47 meV per formula unit on average), the differences from the RPA are 6% for r²SCAN+rVV10, 33% for r²SCAN, 13% for PBEsol, 35% for LDA and 50% for HSE06.", "A doped cell's stress-free phases are searched twice, the second time harder. So a lower form may remain.", "Another quasi-random arrangement of the dopants changed 84 energies between phases by 24% on average, and 28 meV per formula unit at most."], "doubts": ["Some of these results are doubtful; see the notes after them."], "energy_over_the_polar_phase_meV_per_formula_unit": {"monoclinic (P2₁/c)": {"r²SCAN+rVV10": -49.3, "r²SCAN": -57.6, "PBEsol": -59.9, "LDA": -53.6, "HSE06": -67.9, "methods_agree_on_the_sign": "yes"}, "antipolar orthorhombic (Pbca)": {"r²SCAN+rVV10": 0.2, "r²SCAN": 3.2, "PBEsol": 0.8, "LDA": -0.4, "HSE06": 5.1, "methods_agree_on_the_sign": "too close to tell"}, "tetragonal (P4₂/nmc)": {"r²SCAN+rVV10": 50.9, "r²SCAN": 43.1, "HSE06": 39.3, "methods_agree_on_the_sign": "yes among these, but there is no value in PBEsol and LDA"}, "non-polar orthorhombic (Pbcn)": {"r²SCAN+rVV10": 44.5, "r²SCAN": 11.9, "HSE06": -2.4, "methods_agree_on_the_sign": "no among these, but there is no value in PBEsol and LDA"}}, "lowest_of_these": {"r²SCAN+rVV10": "monoclinic", "r²SCAN": "monoclinic", "PBEsol": "monoclinic", "LDA": "monoclinic", "HSE06": "monoclinic"}, "changes": {"from": "ZrO2, stress-free", "the monoclinic (P2₁/c) phase's energy over the polar phase's, in meV per formula unit": {"r²SCAN+rVV10": -15.1, "r²SCAN": -7.2, "PBEsol": -7.2, "LDA": -14.1, "HSE06": -5.2, "methods_agree_on_the_sign": "yes"}, "the antipolar orthorhombic (Pbca) phase's energy over the polar phase's, in meV per formula unit": {"r²SCAN+rVV10": 14.0, "r²SCAN": 13.2, "PBEsol": 12.0, "LDA": 12.8, "HSE06": 12.5, "methods_agree_on_the_sign": "yes"}, "the tetragonal (P4₂/nmc) phase's energy over the polar phase's, in meV per formula unit": {"r²SCAN+rVV10": 24.1, "r²SCAN": 12.7, "HSE06": 7.6, "methods_agree_on_the_sign": "yes among these, but there is no value in PBEsol and LDA"}, "the polar phase's gap, in eV": {"r²SCAN+rVV10": -1.89, "r²SCAN": -1.89, "PBEsol": -1.8, "LDA": -1.89, "HSE06": -2.27, "methods_agree_on_the_sign": "yes"}, "the polar phase's last filled and first empty levels, in eV": {"HSE06": [1.91, -0.36]}}, "phases": {"polar orthorhombic (Pca2₁)": {"search": "PET-MAD relaxed 387 starts, of which 232 kept this phase, and r²SCAN+rVV10 refined 14.", "r²SCAN+rVV10": {"a_b_c_A": [5.346, 5.137, 5.179], "volume_per_cation_site_A3": 35.55, "by_element": {"Zr": {"coordination": 6.3, "bond_A": 2.156, "bader_charge_e": 2.64}, "O": {"coordination": 3.3, "bond_A": 2.152, "bader_charge_e": -1.34}, "Se": {"coordination": 4.4, "bond_A": 2.684, "bader_charge_e": -1.03}}, "mean_anion_shifts_from_fluorite_A": {"tetragonal_along_a": 0.331, "polar_along_c": 0.344, "antipolar_along_c": 0.377}, "rms_shift_from_the_pure_phase_A": 0.28}, "r²SCAN": {"a_b_c_A": [5.359, 5.148, 5.201]}, "PBEsol": {"a_b_c_A": [5.332, 5.123, 5.163]}, "LDA": {"a_b_c_A": [5.292, 5.088, 5.113]}, "gap_eV": {"r²SCAN+rVV10": 2.51, "r²SCAN": 2.51, "PBEsol": 2.07, "LDA": 2.01, "HSE06": 3.25}, "lowest_sites_found": [{"what": "Se", "bonded_sites": ["Zr", "Zr", "Zr"]}, {"what": "Se", "bonded_sites": ["Zr", "Zr", "Zr"]}, {"what": "Se", "bonded_sites": ["Zr", "Zr", "Zr"]}, {"what": "Se", "bonded_sites": ["Zr", "Zr", "Zr"]}]}, "monoclinic (P2₁/c)": {"search": "PET-MAD relaxed 363 starts, of which 246 kept this phase, and r²SCAN+rVV10 refined 5.", "r²SCAN+rVV10": {"a_b_c_A": [5.259, 5.227, 5.317], "angles_deg": [90.0, 90.0, 98.8], "volume_per_cation_site_A3": 36.12, "by_element": {"Zr": {"coordination": 6.4, "bond_A": 2.158, "bader_charge_e": 2.64}, "O": {"coordination": 3.4, "bond_A": 2.155, "bader_charge_e": -1.34}, "Se": {"coordination": 4.3, "bond_A": 2.715, "bader_charge_e": -1.04}}}, "r²SCAN": {"a_b_c_A": [5.288, 5.255, 5.317], "angles_deg": [90.0, 90.0, 99.0]}, "PBEsol": {"a_b_c_A": [5.258, 5.222, 5.297], "angles_deg": [90.0, 90.0, 99.2]}, "LDA": {"a_b_c_A": [5.208, 5.175, 5.265], "angles_deg": [90.0, 90.0, 99.1]}, "gap_eV": {"r²SCAN+rVV10": 2.03, "r²SCAN": 2.06, "PBEsol": 1.57, "LDA": 1.47, "HSE06": 2.72}, "last_filled_and_first_empty_levels'_shifts_from_the_polar_phase_eV": {"HSE06": [0.59, 0.07]}, "lowest_sites_found": [{"what": "Se", "bonded_sites": ["Zr", "Zr", "Zr"]}, {"what": "Se", "bonded_sites": ["Zr", "Zr", "Zr"]}, {"what": "Se", "bonded_sites": ["Zr", "Zr", "Zr"]}, {"what": "Se", "bonded_sites": ["Zr", "Zr", "Zr"]}]}, "antipolar orthorhombic (Pbca)": {"search": "PET-MAD relaxed 267 starts, of which 258 kept this phase, and r²SCAN+rVV10 refined 11.", "r²SCAN+rVV10": {"a_b_c_A": [5.359, 5.113, 5.157], "volume_per_cation_site_A3": 35.32, "by_element": {"Zr": {"coordination": 6.4, "bond_A": 2.161, "bader_charge_e": 2.64}, "O": {"coordination": 3.4, "bond_A": 2.155, "bader_charge_e": -1.34}, "Se": {"coordination": 4.3, "bond_A": 2.654, "bader_charge_e": -1.02}}}, "r²SCAN": {"a_b_c_A": [5.369, 5.125, 5.176]}, "PBEsol": {"a_b_c_A": [5.343, 5.101, 5.142]}, "LDA": {"a_b_c_A": [5.304, 5.065, 5.095]}, "gap_eV": {"r²SCAN+rVV10": 2.3, "r²SCAN": 2.31, "PBEsol": 1.86, "LDA": 1.79, "HSE06": 3.02}, "last_filled_and_first_empty_levels'_shifts_from_the_polar_phase_eV": {"HSE06": [0.11, -0.12]}, "lowest_sites_found": [{"what": "Se", "bonded_sites": ["Zr", "Zr", "Zr"]}, {"what": "Se", "bonded_sites": ["Zr", "Zr", "Zr"]}, {"what": "Se", "bonded_sites": ["Zr", "Zr", "Zr"]}, {"what": "Se", "bonded_sites": ["Zr", "Zr", "Zr"]}]}, "tetragonal (P4₂/nmc)": {"search": "PET-MAD relaxed 651 starts, of which 71 kept this phase, and r²SCAN+rVV10 refined 8.", "r²SCAN+rVV10": {"a_b_c_A": [5.361, 5.205, 5.18], "volume_per_cation_site_A3": 36.13, "by_element": {"Zr": {"coordination": 6.1, "bond_A": 2.148, "bader_charge_e": 2.64}, "O": {"coordination": 3.2, "bond_A": 2.146, "bader_charge_e": -1.34}, "Se": {"coordination": 3.9, "bond_A": 2.677, "bader_charge_e": -1.03}}, "rms_shift_from_the_pure_phase_A": 0.42, "share_of_Hf_and_Zr_with_eight_bonds_of_those_that_vacancies_allow": 0.31}, "r²SCAN": {"a_b_c_A": [5.391, 5.217, 5.192]}, "gap_eV": {"r²SCAN+rVV10": 2.44, "r²SCAN": 2.47, "HSE06": 3.15}, "last_filled_and_first_empty_levels'_shifts_from_the_polar_phase_eV": {"HSE06": [0.25, 0.15]}, "lowest_sites_found": [{"what": "Se", "bonded_sites": ["Zr", "Zr", "Zr", "Zr"]}, {"what": "Se", "bonded_sites": ["Zr", "Zr", "Zr", "Zr"]}, {"what": "Se", "bonded_sites": ["Zr", "Zr", "Zr", "Zr"]}, {"what": "Se", "bonded_sites": ["Zr", "Zr", "Zr", "Zr"]}]}, "non-polar orthorhombic (Pbcn)": {"search": "PET-MAD relaxed 307 starts, of which 261 kept this phase, and r²SCAN+rVV10 refined 14.", "r²SCAN+rVV10": {"a_b_c_A": [5.665, 5.16, 5.194], "volume_per_cation_site_A3": 37.96, "by_element": {"Zr": {"coordination": 5.4, "bond_A": 2.107, "bader_charge_e": 2.65}, "O": {"coordination": 2.9, "bond_A": 2.108, "bader_charge_e": -1.34}, "Se": {"coordination": 3.9, "bond_A": 2.656, "bader_charge_e": -1.09}}}, "r²SCAN": {"a_b_c_A": [5.761, 5.143, 5.229]}, "gap_eV": {"r²SCAN+rVV10": 3.01, "r²SCAN": 3.03, "HSE06": 3.74}, "last_filled_and_first_empty_levels'_shifts_from_the_polar_phase_eV": {"HSE06": [-0.25, 0.24]}, "lowest_sites_found": [{"what": "Se", "bonded_sites": ["Zr", "Zr", "Zr"]}, {"what": "Se", "bonded_sites": ["Zr", "Zr", "Zr"]}, {"what": "Se", "bonded_sites": ["Zr", "Zr", "Zr"]}, {"what": "Se", "bonded_sites": ["Zr", "Zr", "Zr"]}]}}, "r²SCAN+rVV10_structure_of_the_polar_phase": {"cell_A": [[10.692, 0.0, 0.0], [0.0, 10.273, 0.0], [0.0, 0.0, 10.358]], "fractional_positions": {"Zr": "0.0191 0.0123 0.9995; 0.9645 0.9940 0.5409; 0.9921 0.2443 0.2470; 0.9873 0.2435 0.7630; 0.0191 0.5123 0.9996; 0.9645 0.4940 0.5409; 0.9921 0.7443 0.2470; 0.9873 0.7435 0.7630; 0.2401 0.0123 0.2230; 0.2359 0.0007 0.7584; 0.2742 0.2451 0.9857; 0.2484 0.1762 0.4968; 0.2401 0.5123 0.2230; 0.2359 0.5007 0.7584; 0.2742 0.7451 0.9857; 0.2484 0.6762 0.4968; 0.5238 0.0073 0.9957; 0.5299 0.0470 0.4996; 0.4899 0.2392 0.2289; 0.4838 0.2476 0.7540; 0.5238 0.5073 0.9957; 0.5299 0.5470 0.4996; 0.4899 0.7392 0.2289; 0.4838 0.7476 0.7540; 0.7426 0.0109 0.2510; 0.7306 0.0200 0.7584; 0.7700 0.2471 0.0068; 0.7676 0.2525 0.4912; 0.7426 0.5109 0.2510; 0.7306 0.5200 0.7584; 0.7700 0.7471 0.0068; 0.7676 0.7525 0.4912", "O": "0.1391 0.1484 0.1082; 0.1325 0.1524 0.3456; 0.1077 0.1463 0.6250; 0.1224 0.1458 0.8703; 0.0703 0.4124 0.1776; 0.0564 0.4207 0.7186; 0.1906 0.4211 0.9505; 0.1391 0.6484 0.1082; 0.1325 0.6524 0.3456; 0.1077 0.6463 0.6250; 0.1224 0.6458 0.8703; 0.0703 0.9124 0.1776; 0.0564 0.9207 0.7186; 0.1906 0.9211 0.9505; 0.3883 0.1061 0.1126; 0.3841 0.0865 0.3569; 0.3763 0.0879 0.6299; 0.3766 0.0975 0.8733; 0.3245 0.3385 0.1762; 0.3058 0.3200 0.7484; 0.4516 0.3311 0.9480; 0.3883 0.6061 0.1126; 0.3841 0.5865 0.3569; 0.3763 0.5879 0.6299; 0.3766 0.5975 0.8733; 0.3245 0.8385 0.1762; 0.3058 0.8200 0.7484; 0.4516 0.8311 0.9480; 0.6394 0.1395 0.1212; 0.6353 0.1583 0.3622; 0.6352 0.1554 0.6281; 0.6220 0.1518 0.8756; 0.5753 0.4096 0.1805; 0.6878 0.4292 0.4342; 0.5721 0.4209 0.7080; 0.6956 0.4158 0.9353; 0.6394 0.6395 0.1212; 0.6353 0.6583 0.3622; 0.6352 0.6554 0.6281; 0.6220 0.6518 0.8756; 0.5753 0.9096 0.1805; 0.6878 0.9292 0.4342; 0.5721 0.9209 0.7080; 0.6956 0.9158 0.9353; 0.8903 0.1087 0.1312; 0.8731 0.1071 0.3858; 0.8655 0.1360 0.6398; 0.8705 0.1111 0.8830; 0.8193 0.3415 0.1819; 0.9264 0.3425 0.4187; 0.8333 0.3791 0.6525; 0.9369 0.3401 0.9392; 0.8903 0.6087 0.1312; 0.8731 0.6071 0.3858; 0.8655 0.6360 0.6398; 0.8705 0.6111 0.8830; 0.8193 0.8415 0.1819; 0.9264 0.8425 0.4187; 0.8333 0.8791 0.6525; 0.9369 0.8401 0.9392", "Se": "0.1853 0.4186 0.4678; 0.1852 0.9186 0.4678; 0.4482 0.3150 0.4762; 0.4482 0.8150 0.4762"}}, "notes_on_the_results": {"doubts": ["The cell that is listed as tetragonal is so only on average. It has distorted with the cell's own period, and only 31% of the Hf and Zr that could have eight bonds keep them. An undistorted tetragonal phase would lie higher.", "In PBEsol, the tetragonal phase distorted past our own limits for counting it as that phase. It ended 0.43 Å rms from the pure tetragonal phase, with 8 atoms over 0.7 Å from its sites, and 21% of the way to the polar phase.", "In LDA, the tetragonal phase distorted past our own limits for counting it as that phase. It ended 0.43 Å rms from the pure tetragonal phase, with 8 atoms over 0.7 Å from its sites, and 20% of the way to the polar phase.", "In PBEsol, the Pbcn phase relaxed to a structure nearer to the polar phase. It ended 0.54 Å rms from the pure polar phase, with 12 atoms over 0.7 Å from its sites, and 49% of the way to the Pbcn phase.", "In LDA, the Pbcn phase relaxed to a structure nearer to the tetragonal phase. It ended 0.49 Å rms from the pure tetragonal phase, with 12 atoms over 0.7 Å from its sites, and 33% of the way to the polar phase."]}, "run_times": ["one phase's search with PET-MAD, and its r²SCAN+rVV10 relaxations in our DFT code, 10 runs (96 atoms): 634 to 9,302 s each on 8 vCPUs (AMD EPYC, AMD EPYC 9755, Intel Xeon).", "tighter r²SCAN+rVV10 relaxations of the phases in our DFT code, 5 runs (96 atoms): 50 to 95 s each on 8 vCPUs (AMD EPYC 9755, Intel Xeon 6975P-C).", "r²SCAN+rVV10 single points in our DFT code, with a search for lower electronic states and Bader charges (96 atoms): 1,626 s on 8 vCPUs (AMD EPYC 9755).", "the phases, bands and saddle relaxed again in r²SCAN, in our DFT code, with steps from PET-MAD (96 atoms): 2,879 s on 8 vCPUs (AMD EPYC 9755).", "tighter r²SCAN relaxations of the phases in our DFT code (96 atoms): 320 s on 8 vCPUs (AMD EPYC 9755).", "r²SCAN single points in our DFT code, with a search for lower electronic states (96 atoms): 980 s on 8 vCPUs (AMD EPYC 9755).", "the phases, bands and saddle relaxed again in PBEsol, in our DFT code, with steps from PET-MAD (96 atoms): 1,639 s on 8 vCPUs (AMD EPYC 9755).", "tighter PBEsol relaxations of the phases in our DFT code (96 atoms): 148 s on 8 vCPUs (AMD EPYC 9755).", "PBEsol single points in our DFT code, with a search for lower electronic states (96 atoms): 159 s on 8 vCPUs (AMD EPYC 9755).", "the phases, bands and saddle relaxed again in LDA, in our DFT code, with steps from PET-MAD (96 atoms): 2,543 s on 8 vCPUs (AMD EPYC 9755).", "tighter LDA relaxations of the phases in our DFT code (96 atoms): 119 s on 8 vCPUs (AMD EPYC 9755).", "LDA single points in our DFT code, with a search for lower electronic states (96 atoms): 159 s on 8 vCPUs (AMD EPYC 9755).", "HSE06 single points in our DFT code, with a search for lower electronic states (96 atoms): 63 s on one H100."]}